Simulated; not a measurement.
{"formula": "Ca6MgAu2", "space_group": "Immm", "property": "plasma frequency and Fermi velocity", "method": {"name": "r²SCAN", "program": "The DFT code and BoltzTraP2 26.3.1", "known_error": "In our tests on 28 metals, its plasma frequencies missed the measured ones by 13% in the median and were mostly too high, most of all in the magnets Fe and FeSn, at 1.7 and 2.6 times the measured."}, "notes": ["BoltzTraP2 interpolated the bands from 9955 irreducible k-points. The sums over the Fermi surface are at 300 K, without spin–orbit coupling. The plasma frequency is Drude's, unscreened. All electrons are taken to have one mean free path λ, which isn't calculated. Correlations that make electrons heavier are left out."], "structure": {"cell": {"a": 9.874, "b": 10.077, "c": 11.489}, "sites": [["Ca", "8l", 0, 0.1975, 0.2457], ["Ca", "8m", 0.3184, 0, 0.3429], ["Ca", "8n", 0.2963, 0.1794, 0], ["Mg", "2a", 0, 0, 0], ["Mg", "2c", 0.5, 0.5, 0], ["Au", "4g", 0, 0.2954, 0], ["Au", "4j", 0.5, 0, 0.1348]], "relaxed_in": "r²SCAN", "starting_structure": "a calculated one from the Alexandria database"}, "values": {"plasma_frequency_eV": 2.6, "rms_fermi_velocity_1e5_m_per_s": 3.17, "resistivity_times_mean_free_path_1e-16_ohm_m2": 25.1, "lowest_plasma_frequency_eV": 2.28, "highest_plasma_frequency_eV": 3.05, "resistivity_times_mean_free_path_along_best_axis_1e-16_ohm_m2": 19.5, "resistivity_times_mean_free_path_along_worst_axis_1e-16_ohm_m2": 31.2}, "ground_state": {"method": "r²SCAN", "program": "dft", "energy_above_hull_meV_per_atom": 22, "magnetic_order": "none"}, "notes_on_the_results": {"notes": ["The plasma frequency is 3.05 eV along b, 2.42 along a and 2.28 along c, with a root mean square of 2.60. On their own k-mesh, these sums have 0.82 states per eV and atom at the Fermi level.", "The resistivity times λ is 19.5 × 10⁻¹⁶ Ω m² along b, 27.7 along a and 31.2 along c, with a harmonic mean of 25.1."]}, "run_times": {"this_property": ["r²SCAN single point with band energies, 26 runs (18 atoms, 96 k-points): from 16 s (bands at 27 k-points) to 2.5 min (bands at 996 k-points) on 16 vCPUs, summing to 35 min.", "BoltzTraP2, band interpolation and Boltzmann transport, 5 runs (18 atoms): from 3 s (10 bands, 27 irreducible k-points) to 10 s (11 bands, 1,166 irreducible k-points) on 4 vCPUs (AMD EPYC), summing to 23 s.", "BoltzTraP2, band interpolation and Boltzmann transport, 2 runs (18 atoms, 11 bands): 41 s (3,375 irreducible k-points) and 5.4 min (9,955 irreducible k-points) on 32 vCPUs (Intel Xeon).", "Together these used 13 vCPU-hours."]}}